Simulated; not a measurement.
{"formula": "Ca2GaN", "space_group": "Cmcm", "property": "optical response and colour of a metal", "method": {"name": "r²SCAN", "program": "dft", "known_error": "In our tests on 21 metals, its reflectance near 633 nm missed the measured one by 4 percentage points in the median, but by 19 to 28 in copper, TiN and AuAl₂, and in an earlier test by 38 in VN."}, "notes": ["The spectrum is that of independent particles, without local fields or spin–orbit coupling. The free electrons' damping isn't calculated, but taken as 0.1 eV. The transitions between bands are smeared by 0.1 eV, and their lifetimes, which would smooth peaks and dips, are left out.", "A reflectance is a flat surface's at normal incidence, and the colour is that of its mirror reflection in daylight. They and ε are means over polarisations. The film is free-standing and has that mean ε, and the sunlight is AM1.5G. The sphere is far smaller than the wavelength, and a value for a range is a mean over photon energy. The dip is the lowest clear local minimum from 390 to 750 nm, and its place is only rough.", "The lowest plasmon is taken as the first energy at which ε₁ rises through zero with an ε₂ under 2, or under 5 if that zero is sharp. The strongest peak of energy loss can lie far higher. Over 8 eV ε₁ often grazes zero, so the plasmon can be many eV wide, and another zero could have counted. Its energy hasn't been tested against measurement."], "structure": {"cell": {"a": 3.495, "b": 19.586, "c": 4.751}, "sites": [["Ca", "4c", 0, 0.1142, 0.25], ["Ca", "4c", 0, 0.2819, 0.25], ["Ga", "4c", 0, 0.4686, 0.25], ["N", "4c", 0, 0.6957, 0.25]], "relaxed_in": "r²SCAN", "starting_structure": "a calculated one, made by putting other elements into a structure from the Materials Project or the Crystallography Open Database and relaxing it with the learned potential PET-OMat"}, "values": {"unscreened_plasma_energy_of_free_electrons_eV": 2.65, "least_unscreened_plasma_energy_over_polarisations_eV": 1.06, "polarisation_of_plasmon_and_onset": "along a", "lowest_plasmon_eV": 11.23, "interband_onset_eV": 0.35, "reflectance_percent": {"450 nm": 37, "550 nm": 37, "633 nm": 45, "650 nm": 46}, "permittivity_at_633_nm": {"ε1": 5.6, "ε2": 13}, "dip_in_reflectance": {"wavelength_nm": 520, "reflectance_percent": 31}, "interband_ε2": {"0.5 eV": 23, "0.75 eV": 31, "1 eV": 9.7, "1.25 eV": 5.9, "1.5 eV": 7.5, "2 eV": 13, "3 eV": 8.4, "5 eV": 5.3}, "colour_CIELAB": {"L*": 68, "a*": 9, "b*": 1, "C*": 9}, "sunlight_absorbed_by_an_opaque_piece_percent": 54, "daylight_through_a_10_nm_film_percent": 44, "width_of_hyperbolic_range_eV": 1.13, "absorption_of_a_small_sphere_in_water_um2_per_um3": {"400 to 700 nm": 21, "700 to 1350 nm": 6.5}, "mean_interband_ε2_from_800_to_2500_nm": 18}, "ground_state": {"method": "r²SCAN", "program": "dft", "energy_above_hull_meV_per_atom": 56, "magnetic_order": "none"}, "notes_on_the_results": {"notes": ["The free electrons' plasma energy is 2.65 eV (3.5 along a, 1.1 along b and 2.7 along c). The plasmon is given for light polarised along a, where the crystal conducts best. That polarisation's ε₁ first rises through zero at 0.40 eV, but with an ε₂ of 23 that is too damped to count as a plasmon. The lowest zero that is sharp, or has little loss, is the plasmon at 11.23 eV. By axis, the lowest plasmons are: none under 8 eV (a zero at 0.40 eV is too damped) along a, 6.72 eV (a zero at 0.28 eV is too damped) along b and 7.27 eV (a zero at 0.42 eV is too damped) along c.", "Up to 8 eV, the mean ε₂ of the transitions between bands has local peaks of 52 at 0.6 eV, 13 at 2.0 eV and 7.9 at 4.5 eV. For light polarised along a, the ε₂ of the transitions between bands first reaches 1 at 0.35 eV. A clear window, in which it stays under 1 just above the plasmon, is looked for only where the plasmon lies under 5 eV.", "At 633 nm, by axis, ε is −1.9 + 2.4i along a, 9.6 + 6.8i along b and 9.0 + 29i along c. Depending on the polarisation, it reflects 46% along a, 32% along b and 56% along c, a contrast of 24 points.", "Between 0.5 and 5 eV, a small sphere of it in water absorbs with its most prominent peak at 1.86 eV, where its cross-section for each volume is 32 μm² per μm³ and ε is −3.4 + 2.3i for the polarisation that absorbs most. By 5 eV that cross-section has risen further, to 95. The sphere's plasmon needs ε₁ near −3.5 and a small ε₂.", "From 0.79 eV to 1.92 eV the crystal is hyperbolic: ε₁ is negative for one polarisation and positive for another, and in both larger in size than ε₂. The loss matters least at 1.35 eV, where ε is −14 + 6.4i along a, 12 + 5.1i along b and 13 + 6.7i along c. Its lower end is set by the negative ε₁, and just beyond it ε is −57 + 60i along a. Its upper end is set by the negative ε₁, and just beyond it ε is −2.3 + 2.4i along a."]}, "run_times": {"this_property": ["r²SCAN single point with independent-particle optics (8 atoms, 400 k-points, 107 bands, k·p interpolation between the k-points): 95 s on 4 vCPUs (AMD EPYC)."]}}